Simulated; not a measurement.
{"film": "Al3Sc", "face": "Al₃Sc(111)", "precursor": "Sc(MeCp)3", "co_reactants": ["Al(CH3)2Cl", "H2"], "abbreviations": {"MeCpH": "1-methylcyclopentadiene, C6H8", "MeCp": "methylcyclopentadienyl, C6H7"}, "about": "A calculated cycle of thermal atomic layer deposition (ALD), in growth on one face of the film itself, so it says nothing of nucleation on another material. Its values are calculated, and use a measurement only where they say so. The precursor and the process may never have been tried, and volatility wasn't calculated. * marks an adsorbed species, (g) a gas and (s) a solid. Formulas show which atoms are joined, and no multiple bonds.", "caveat": "In rev-vdW-DF2's tests of this slab with Cl, CO and an adatom, a finer k-mesh than the energies' moved an energy of adsorption by up to 0.03 eV (2.3%), a wider cell (where the site was the same) by 0.04 eV (2.8%), and more held layers by 0.11 eV (7.6%), where the percentages are of those energies' mean size.", "series": ["Thermal ALD on Al₃Sc(111) with Al(CH3)2Cl and then H2, in which the metal's precursor changes", "Thermal ALD on Al₃Sc(111) from Sc(MeCp)3, in which the co-reactant changes", "Thermal ALD from Sc(MeCp)3 and Al(CH3)2Cl and then H2, in which the film or its face changes"], "conditions": "Sc(MeCp)3 at 10 Pa for 2 s, then Al(CH3)2Cl at 100 Pa for 10 s, then H2 at 100 Pa for 10 s, each followed by 5 s in vacuum. Single Al(CH3)2Cl units are in equilibrium with larger molecules, which are taken to land as such units with no barrier.", "method": {"slab": "The slab was cut from the crystal at rev-vdW-DF2's lattice (a = 4.094 Å), and is 7.3 Å thick, with its lowest 50% of atoms held and Al and Sc outermost. In rev-vdW-DF2 it had the lowest surface energy of 9 endings of 5 low-index faces that aren't polar, each in its smallest cell, at chemical potentials midway between those of the film's equilibria with its two neighbouring solids.", "dft": "Plane-wave PAW DFT in our DFT code. Each adsorbed fragment and each step was calculated alone on a slab about 11 to 14 Å wide. Learned potentials proposed poses and paths, and rev-vdW-DF2 gave the structures and the adsorbates' harmonic vibrations. r²SCAN+rVV10, optB88-vdW and RPBE are single points on those. optB88-vdW is close kin to rev-vdW-DF2, so their agreement shows little. RPBE has no dispersion, and can leave a molecule unbound on those structures, which acts as a false barrier to its landing, so its kinetics means little for bulky precursors.", "network": "The steps were listed by rule: the loss of each ligand, the scissions of small fragments, chosen transfers of H and of ligands, and the ways to volatile products. A step outside that list may be faster. A metal complex or silane that any of our cycles doses is taken only in the pose in which it lands, even where a step makes it on the face. Some have a form that is lower by 0.2 to about 2 eV, so such a step can be far too slow. A larger ligand breaks down only by the one or two routes that a rough search with the learned potential PET-MAD found easiest, and takes H in one order. That choice matters: for one Ru precursor, adding other cycles' carbon fragments cut the growth 7 to 600 times, and the precursor's own deposition thousands of times. The co-reactant by itself runs on all this cycle's steps, which depend on the precursor's ligands, so its own deposit, and whether growth counts as self-limited, can differ greatly between cycles on one face.", "rates": "Harmonic transition-state theory, on the adsorbates' own modes less a saddle's lowest, with those under 50 cm⁻¹ raised to that, and ideal gases with their full entropy. There's no tunnelling, and equivalent paths count once. Diffusion and a molecule's landing in its adsorbed state are assumed to have no barrier. An atom joins or leaves a solid, with no barrier, as a bare adatom. On a flat face a lone one usually lies well above the solid, so the last ligand may leave more easily at a real step or island. A metal atom can also do so with one of the face's O, as at a kink, and in a further run with one halogen. Either can give etching, which may or may not be real. Where DFT's layers of a compound film's own elements, or of Al or Zn, gather into islands, atoms also pass straight between those and the solids, which can speed etching as well as growth, though a step's values are a lone adatom's. Other atoms first have to leave theirs.", "simulation": "Our own mean-field rate equations, with 15 sites a nm² and nothing fitted to measurements, ran from the clean face for up to 100 cycles. Residues can go on building up for thousands, so even a growth that isn't marked as still changing may later fall, or stop. By-products never return, one with a metal, Si or B but no C or H leaves no faster than its vapour pressure in that functional allows (where it isn't also a reactant, and the calculated solids and 100 Pa of O2 can make it up; RPBE's is often many powers of ten above the others', and can give false etching), and the face keeps its structure. In a cycle, residues stay on top and block the face, and a solid that their chemical potentials favour is only noted. The precursor was also run by itself, on the steps that all its cycles on this face share, and once more with its metal's carbides, nitrides, oxides and phosphides free to grow and one atomic layer of the film within reach. Any carbon of its own can also become graphite, with no barrier, in a third such run, and in no other. In those three its own O, and its N except on a nitride, are crowded as its other fragments are. No other solid has a surface of its own, so the model can miss the growth of an oxide that ends a real window. The cycles ended sooner only where they repeated exactly, or were very slow to integrate. Any others are marked as still changing if their deposit varied by over 5% plus 0.005 atoms a nm² in the last 30, unless they swing. A swing's mean can depend on the time steps. The metal and each calculated compound of the film's two elements can grow, with no barrier to nucleation or to mixing, though a bare metal atom reaches a compound only through its pure solid, and one atomic layer of the earlier film can react in each cycle, or in the whole of a reactant's run by itself. Many windows rest on that depth. Bare foreign adatoms that are under 1e-20 a site name no solid, unless the face also holds islands of them, or bare carbon chains.", "crowding": "A fragment's binding weakens as in DFT's layers of it, or of one with the same two or more atoms other than H, and steeply beyond the densest, which a small cell can make too sharp for a large ligand. Any other, and NH3, is raised by the layer's spreading pressure times its van der Waals footprint, and if it's volatile by at most its binding. Any attraction in DFT's layers is left out, unless single atoms gather into islands. A gas with a calculated vapour pressure counts as volatile above 1e-4 Pa, a sharp switch that can itself start or stop the growth. Only this cycle's own layers lend their curves, so another cycle on this face may crowd the same fragment differently. A molecule that may lie on top of the layer takes almost no room, so one that evaporates slowly can pile up past a layer. A metal complex's saddle is raised as its reactants are, and any other by the mean of its two sides. There are no hydrogen bonds between unlike species, so NH3 and H2O are hindered too much. In 5678 of our rev-vdW-DF2 calculations of a fragment or a saddle in a layer of another, made after this rule was chosen, the mean rise was 0.52 eV, and 0.80 eV by this rule, whose mean error was 0.50 eV (77% of the rises' mean size). 40% of those layers were of O, CO, Cl or F, and 75% on pure metals. A full layer can jam, since a step's products need their whole size in it, which can give a false lack of growth. Growth can be very sensitive to those sizes: making one residue 7% smaller cut one cycle's a hundredfold, and giving fragments that differ only in H their own sizes, in place of one, moved some onsets by over 200 K, in several functionals alike. The model also assumes that H crowds only H, that bare metal atoms crowd only each other, that a co-reactant's own O, N, halogen, Si, B, Al or Zn species crowd only each other (but for O beside a halide or oxide precursor), and that all the rest crowd each other. In DFT's layers those groups do crowd each other. The assumption stands in for a real layer's defects and for reactions on top of it, so the groups' amounts can add up to more than a real face holds. One further run has a single group. Where a layer was calculated in two cells, and its lone fragment binds more strongly in the wider one than in the narrower, that gain is left out, as is any smaller repulsion."}, "checks_against_measurements": ["This model missed our pass mark against published processes (70% of each outcome right, and temperatures within 50 K, better than guessing their median and 75% in order). So did an earlier version, whose cases guided its changes. It ran at its own doses, on flat faces, and is fitted to no case, but wasn't built blind to any. Growth counted, self-limited or not, at any temperature that the paper tried, unless one foreign solid stayed favoured. The figures are rev-vdW-DF2's. Its new cases are too few for a pass. Of 6 processes that grew the metal, it grew it in 3, but all of those are just old cases with one more dose. In 6 that grew an oxide or a nitride, it grew no metal, but nothing else either. For 7 precursors, its temperatures of decomposition were a mean 219 K from the published ones (42% of the absolute temperature; +162 K with its sign), or 120 K (23%; +40 K) if their carbon can become graphite, against 85 K for guessing their median. Many of the published ones are only upper bounds, and one is disputed. On the old cases, which are no test of the changes, it grew the metal in 19 of the 24 that did (RPBE in 4, and rev-vdW-DF2 in 2 if every adsorbate crowds every other), and wrongly in 3 of the 11 that didn't. It was off by 78 K (16%; +58 K) in 18 lowest reported temperatures of growth, against 47 K for guessing, and by 267 K (50%; +255 K) in 8 of decomposition, or 126 K (24%; +37 K) with graphite, against 86 K. Temperatures outside 50 to 650 °C count as those ends, and without graphite 9 of the 15 precursors didn't decompose below 650 °C. Most of the processes that grew the metal burn the ligands of Ru, Rh or Ir, and none confirms the model's growth from a chloride, or of a silicide or an aluminide.", "Against the tabulated enthalpies of 26 whole reactions of 12 precursors (halides, carbonyls and RuO₄), for each molecule of precursor, the mean absolute error was 1.57 eV (47% of the mean size) in rev-vdW-DF2, 1.59 (47%) in r²SCAN+rVV10, 1.94 (57%) in optB88-vdW and 1.76 (52%) in RPBE. Every one was too far uphill in every method, so the methods' spread doesn't show this error. VASP repeated three of them in all but RPBE, and was a further 0.05 to 0.36 eV uphill (2% to 13% of the error). In rev-vdW-DF2, 93 differences between them of over 0.3 eV (5.1 on average) were 15% off, and 95% had the right sign. So rev-vdW-DF2 missed our pass mark (0.5 eV and 15%). For 3 that burn two precursors' ligands, the mean absolute error was 5.53 eV (8.9% of the mean size) in rev-vdW-DF2, 4.46 (7.1%) in r²SCAN+rVV10, 5.67 (9.1%) in optB88-vdW and 4.88 (7.8%) in RPBE. So rev-vdW-DF2 missed our pass mark (the same).", "Against 15 barriers of small molecules on Ru, Rh, Ir and NiAl, derived from measurements (three are those of functionals that match molecular beams, one of them RPBE), the mean absolute error was 0.41 eV (46% of the mean size) in rev-vdW-DF2, 0.50 (55%) in r²SCAN+rVV10, 0.35 (39%) in optB88-vdW and 0.16 (18%) in RPBE. On average rev-vdW-DF2 put the 7 from the gas 0.56 eV (77%) too low, the 5 splittings on the surface 0.29 eV (31%) too low and the 3 recombinations 0.28 eV (22%) too high. In rev-vdW-DF2, 29 differences between them of over 0.2 eV (0.87 on average) were 58% off, and 86% had the right sign. So rev-vdW-DF2 missed our pass mark (0.2 eV and 25%, with differences under 50% off and 85% right in sign). RPBE met it. Trends between faces are barely tested. No measured case had a halogen, a precursor or a large ligand, or was on Mo or a silicide.", "Against 9 binding energies of H, O and small molecules on Ru, Rh and Ir, derived from measurements, the mean absolute error was 0.33 eV (29% of the mean size) in rev-vdW-DF2, 0.49 (43%) in r²SCAN+rVV10, 0.33 (29%) in optB88-vdW and 0.29 (25%) in RPBE. In rev-vdW-DF2, all of them were too strong. RPBE's error is mostly that of NH₃ and two alkanes, which it binds too weakly or not at all. In rev-vdW-DF2, 7 differences between them of over 0.2 eV (0.61 on average) were 25% off, and 100% had the right sign. So rev-vdW-DF2 missed our pass mark (0.2 eV and 25%, with differences under 50% off and 85% right in sign). Trends between faces are barely tested. No measured case had a halogen, a precursor or a large ligand, or was on Mo or a compound."], "this_network": {"fragments": 78, "steps": {"with a saddle": 99, "with no saddle on their lowest proposed path": 4, "with an estimated top": 5, "dropped, since a fragment of theirs falls apart by itself": 1}, "layers": 12}, "how_steps_are_given": "Each functional's list is the reaction energy and the barrier (electronic, in eV), and log10 of the rate constant per second at 200, 300 and 400 °C. All are for the bare face, and count from reactants that lie apart, so crowding changes them. A rate is the constant times each reactant's coverage, and a landing's is for one site at its dose's pressure. The bonds and the prefactor are rev-vdW-DF2's, and the prefactor goes with the electronic barrier at 300 °C. The lists of fastest steps rank only scissions, chosen transfers and desorption, and not additions or most other reverse steps, which may be faster.", "cycle": {"simulation": "rev-vdW-DF2's at 400 °C", "outcome": "the cycles deposit an excess of the co-reactant's metal, with solid C favoured; the co-reactant by itself, from the clean face, goes on depositing its own metal", "route": "A closed route for one unit of film, which doesn't run at any useful rate. It's pieced together from the commonest steps in any of that simulation's cycles, with a preference for taking up a co-reactant and for ordinary by-products. On balance this route takes up no H2. It builds more of a large ligand than it takes up, by running that ligand's breakdown backwards. That is unlikely to be real, as the listed steps can make few other large molecules.", "net": {"reaction": "Sc(MeCp)3(g) + 3 [Al(CH3)2Cl]2(g) → Al3Sc(s) + 3 Al(CH3)Cl2(g) + 9/2 cyclo[C(CH2)CHCHCHCH](g) + 21/2 H2(g)", "electronic energy, and free energy at 200, 300 and 400 °C with each gas at 1 bar, in eV": {"rev-vdW-DF2": [15.55, 5.23, 3.52, 1.8], "r²SCAN+rVV10": [17.68, 7.36, 5.65, 3.93], "optB88-vdW": [16.1, 5.78, 4.07, 2.36], "RPBE": [14.01, 3.69, 1.99, 0.27]}, "agreement": "The functionals agree on the sign at 300 °C, where they differ by up to 3.66 eV, or 96% of its mean size.", "by_other_methods": {"about": "Enthalpy at 298 K, partly from measurement. The gases and the solid's free atoms are in each method, in Gaussians, with rev-vdW-DF2's vibrations. The atoms condense by their elements' measured enthalpies of sublimation (CRC Handbook, 2000), and a compound forms from its elements in rev-vdW-DF2. It has no spin–orbit coupling, whose lowering of a heavy atom would put deposition further downhill. No rate or simulation uses it. Against the tabulated enthalpies of 12 reductions of gaseous halides and oxides by H₂, the mean absolute error was 0.46 eV (20% of the mean size) in ωB97M-V, 0.55 (23%) in ωB97M(2) and 0.35 (15%) in CCSD(T). So ωB97M-V missed our pass mark (0.5 eV and 15%). On the 26 reactions by which the slabs' methods were checked, the mean absolute error was 0.72 eV (21% of the mean size) in ωB97M-V, 0.85 (25%) in ωB97M(2) and 0.32 (9.4%) in CCSD(T). On the 3 that burn ligands, the mean absolute error was 1.68 eV (2.7% of the mean size) in ωB97M-V, 1.68 (2.7%) in ωB97M(2) and 0.32 (2.1%) in CCSD(T) (on the 1 that gave a value). No scored case had Rh or Ir.", "enthalpy_at_25_°C_eV": {"CCSD(T)": 15.05, "ωB97M-V": 15.86, "ωB97M(2)": 15.62}}}, "doses": [{"dose": "Sc(MeCp)3", "sum": "Sc(MeCp)3(g) + 3 Al* → Al3Sc(s) + 3 cyclo[C(CH2)CHCHCHCH](g) + 3/2 H2(g)", "steps": [{"step": "Sc(MeCp)3(g) → Sc(MeCp)3*", "rev-vdW-DF2": [-1.63, 0.0, 3.7, 3.6, 3.6], "r²SCAN+rVV10": [-1.64, 0.0, 3.7, 3.6, 3.6], "optB88-vdW": [-1.71, 0.0, 3.7, 3.6, 3.6], "RPBE": [-0.14, 0.0, -1.6, -1.6, -1.7]}, {"step": "Sc(MeCp)3* → Sc(MeCp)2* + (MeCp)*", "note": "Its top isn't a converged saddle, but is held where a learned potential's was.", "rev-vdW-DF2": [-0.78, 4.6, 6.0, 7.0], "r²SCAN+rVV10": [-0.76, 0.86, 3.9, 5.4, 6.4], "optB88-vdW": [-0.67, 0.84, 4.1, 5.6, 6.6], "RPBE": [-0.15, 1.33, -1.2, 1.2, 2.9], "log10_prefactor": 12.9}, {"step": "Sc(MeCp)2* → Sc(MeCp)* + (MeCp)*", "note": "Its top is the highest of several saddles.", "rev-vdW-DF2": [-0.1, 0.54, 7.4, 8.4, 9.2], "r²SCAN+rVV10": [-0.1, 0.64, 6.4, 7.6, 8.4], "optB88-vdW": [-0.07, 0.54, 7.5, 8.5, 9.2], "RPBE": [-0.3, 0.35, 9.4, 10.1, 10.6], "bonds_at_the_saddle": "Sc–C 4.23 Å", "log10_prefactor": 13.2}, {"step": "Sc(MeCp)* → Sc(cyclo[C(CH2)CHCHCHCH])* + H*", "rev-vdW-DF2": [0.21, 1.0, 3.6, 5.2, 6.4], "r²SCAN+rVV10": [0.19, 1.09, 2.7, 4.5, 5.7], "optB88-vdW": [0.23, 1.03, 3.3, 4.9, 6.1], "RPBE": [0.54, 1.14, 2.1, 4.0, 5.3], "bonds_at_the_saddle": "C–H 1.75 Å", "log10_prefactor": 14.0}, {"step": "Sc(cyclo[C(CH2)CHCHCHCH])* → Sc* + cyclo[C(CH2)CHCHCHCH]*", "note": "Its top is the highest of several saddles.", "rev-vdW-DF2": [1.16, 1.93, -7.4, -3.8, -1.3], "r²SCAN+rVV10": [1.39, 2.31, -11.5, -7.2, -4.2], "optB88-vdW": [1.19, 1.94, -7.6, -4.0, -1.4], "RPBE": [1.44, 2.21, -10.5, -6.3, -3.4], "bonds_at_the_saddle": "Sc–C 4.13 Å", "log10_prefactor": 13.1}, {"step": "(MeCp)* → cyclo[C(CH2)CHCHCHCH]* + H*", "times": "2", "rev-vdW-DF2": [0.07, 1.32, 0.5, 2.6, 4.2], "r²SCAN+rVV10": [0.02, 1.33, 0.4, 2.5, 4.1], "optB88-vdW": [0.08, 1.35, 0.2, 2.4, 3.9], "RPBE": [0.29, 1.45, -1.0, 1.4, 3.2], "bonds_at_the_saddle": "C–H 1.65 Å", "log10_prefactor": 14.2}, {"step": "cyclo[C(CH2)CHCHCHCH]* → cyclo[C(CH2)CHCHCHCH](g)", "times": "3", "rev-vdW-DF2": [2.49, 2.49, -7.9, -3.4, -0.3], "r²SCAN+rVV10": [2.62, 2.62, -9.3, -4.6, -1.3], "optB88-vdW": [2.45, 2.45, -7.4, -3.0, 0.0], "RPBE": [1.2, 1.2, 5.8, 7.9, 9.3], "log10_prefactor": 18.5}, {"step": "2 H* → H2*", "times": "3/2", "note": "Its top is the highest of several saddles.", "rev-vdW-DF2": [0.59, 1.05, 2.3, 4.3, 5.6], "r²SCAN+rVV10": [0.71, 1.14, 1.3, 3.5, 4.9], "optB88-vdW": [0.6, 1.1, 1.8, 3.8, 5.2], "RPBE": [0.52, 1.03, 2.5, 4.4, 5.8], "bonds_at_the_saddle": "H–H 1.01 Å", "log10_prefactor": 13.5}, {"step": "H2* → H2(g)", "times": "3/2", "rev-vdW-DF2": [0.28, 0.28, 11.8, 12.1, 12.3], "r²SCAN+rVV10": [0.3, 0.3, 11.5, 11.9, 12.2], "optB88-vdW": [0.27, 0.27, 11.9, 12.2, 12.4], "RPBE": [0.09, 0.09, 13.0, 13.1, 13.1], "log10_prefactor": 14.6}, {"step": "Sc* → Sc(s)", "reaction_energy_eV": {"rev-vdW-DF2": -0.43, "r²SCAN+rVV10": -0.4, "optB88-vdW": -0.45, "RPBE": -0.41}}, {"step": "1/3 Sc(s) + Al* → 1/3 Al3Sc(s)", "times": "3", "reaction_energy_eV": {"rev-vdW-DF2": -0.69, "r²SCAN+rVV10": -0.7, "optB88-vdW": -0.63, "RPBE": -0.69}}]}, {"dose": "Al(CH3)2Cl", "sum": "6 Al(s) + 3 [Al(CH3)2Cl]2(g) → 3 Al(CH3)Cl2(g) + 9 Al(CH3)*", "steps": [{"step": "[Al(CH3)2Cl]2(g) → 2 Al(CH3)2Cl*", "times": "3", "rev-vdW-DF2": [-1.58, 0.0, 4.4, 2.6, 1.0], "r²SCAN+rVV10": [-1.56, 0.0, 4.7, 3.8, 2.2], "optB88-vdW": [-1.63, 0.0, 4.5, 3.0, 1.4], "RPBE": [-0.25, 0.0, -0.7, -2.5, -3.8]}, {"step": "Al(CH3)2Cl* → Al(CH3)Cl* + CH3*", "times": "6", "rev-vdW-DF2": [-0.13, 0.44, 7.6, 8.4, 8.9], "r²SCAN+rVV10": [-0.2, 0.39, 8.2, 8.9, 9.3], "optB88-vdW": [-0.08, 0.5, 7.0, 7.9, 8.5], "RPBE": [-0.05, 0.58, 6.2, 7.2, 8.0], "bonds_at_the_saddle": "Al–C 2.36 Å", "log10_prefactor": 12.3}, {"step": "Al(CH3)Cl* → Al(CH3)* + Cl*", "times": "3", "rev-vdW-DF2": [0.03, 0.2, 10.8, 11.2, 11.4], "r²SCAN+rVV10": [-0.02, 0.19, 10.9, 11.2, 11.5], "optB88-vdW": [0.04, 0.2, 10.8, 11.2, 11.5], "RPBE": [0.07, 0.16, 11.2, 11.5, 11.7], "bonds_at_the_saddle": "Al–Cl 3.18 Å", "log10_prefactor": 12.9}, {"step": "Al(CH3)Cl* + Cl* → Al(CH3)Cl2*", "times": "3", "rev-vdW-DF2": [0.22, 0.27, 9.5, 10.0, 10.3], "r²SCAN+rVV10": [0.25, 0.33, 8.8, 9.4, 9.8], "optB88-vdW": [0.2, 0.26, 9.5, 10.0, 10.4], "RPBE": [0.23, 0.32, 8.9, 9.5, 9.9], "bonds_at_the_saddle": "Al–Cl 2.98 Å", "log10_prefactor": 12.3}, {"step": "Al(CH3)Cl2* → Al(CH3)Cl2(g)", "times": "3", "rev-vdW-DF2": [1.7, 1.7, -0.7, 2.3, 4.3], "r²SCAN+rVV10": [1.76, 1.76, -1.3, 1.7, 3.9], "optB88-vdW": [1.73, 1.73, -1.0, 2.0, 4.1], "RPBE": [0.78, 0.78, 9.1, 10.3, 11.2], "log10_prefactor": 17.2}, {"step": "Al(s) → Al*", "times": "6", "reaction_energy_eV": {"rev-vdW-DF2": 0.05, "r²SCAN+rVV10": 0.04, "optB88-vdW": -0.02, "RPBE": 0.1}}, {"step": "Al* + CH3* → Al(CH3)*", "times": "6", "rev-vdW-DF2": [-0.27, 0.94, 4.8, 6.4, 7.6], "r²SCAN+rVV10": [-0.29, 1.08, 3.3, 5.3, 6.6], "optB88-vdW": [-0.29, 0.91, 5.1, 6.7, 7.9], "RPBE": [-0.53, 0.86, 5.6, 7.2, 8.3], "bonds_at_the_saddle": "Al–C 3.01 Å", "log10_prefactor": 14.7}]}, {"dose": "H2", "sum": "9 Al(CH3)* → 6 Al(s) + 3 Al* + 3/2 cyclo[C(CH2)CHCHCHCH](g) + 9 H2(g)", "steps": [{"step": "Al(CH3)* → Al* + CH3*", "times": "9", "rev-vdW-DF2": [0.27, 1.21, 1.0, 3.1, 4.7], "r²SCAN+rVV10": [0.29, 1.36, -0.7, 1.8, 3.5], "optB88-vdW": [0.29, 1.19, 1.2, 3.3, 4.8], "RPBE": [0.53, 1.39, -0.9, 1.6, 3.3], "bonds_at_the_saddle": "Al–C 3.01 Å", "log10_prefactor": 13.8}, {"step": "CH3* → CH2* + H*", "times": "9", "rev-vdW-DF2": [-0.32, 0.99, 3.8, 5.4, 6.5], "r²SCAN+rVV10": [-0.38, 1.02, 3.5, 5.1, 6.3], "optB88-vdW": [-0.34, 1.04, 3.2, 4.9, 6.1], "RPBE": [-0.17, 1.11, 2.5, 4.3, 5.6], "bonds_at_the_saddle": "C–H 1.59 Å", "log10_prefactor": 14.1}, {"step": "CH2* → CH* + H*", "times": "9", "rev-vdW-DF2": [0.47, 1.29, 1.1, 3.2, 4.7], "r²SCAN+rVV10": [0.41, 1.38, 0.0, 2.3, 4.0], "optB88-vdW": [0.41, 1.29, 1.0, 3.2, 4.7], "RPBE": [0.58, 1.33, 0.6, 2.8, 4.4], "bonds_at_the_saddle": "C–H 1.71 Å", "log10_prefactor": 14.5}, {"step": "2 CH* → C2H2*", "times": "3", "rev-vdW-DF2": [-0.45, 0.61, 6.1, 7.3, 8.1], "r²SCAN+rVV10": [-0.24, 0.81, 3.9, 5.5, 6.5], "optB88-vdW": [-0.34, 0.67, 5.4, 6.7, 7.6], "RPBE": [-0.64, 0.54, 6.8, 7.9, 8.6], "bonds_at_the_saddle": "C–C 2.39 Å", "log10_prefactor": 12.6}, {"step": "C2H2* → CHC* + H*", "times": "3", "rev-vdW-DF2": [0.38, 1.45, -0.4, 2.0, 3.7], "r²SCAN+rVV10": [0.25, 1.52, -1.2, 1.4, 3.2], "optB88-vdW": [0.35, 1.47, -0.7, 1.8, 3.5], "RPBE": [0.59, 1.52, -1.3, 1.3, 3.1], "bonds_at_the_saddle": "C–H 1.57 Å", "log10_prefactor": 14.7}, {"step": "CHC* → C2* + H*", "times": "3/2", "rev-vdW-DF2": [-0.21, 0.88, 5.0, 6.4, 7.5], "r²SCAN+rVV10": [-0.19, 1.01, 3.7, 5.4, 6.5], "optB88-vdW": [-0.26, 0.89, 4.9, 6.4, 7.4], "RPBE": [-0.07, 0.99, 3.9, 5.5, 6.7], "bonds_at_the_saddle": "C–H 1.58 Å", "log10_prefactor": 14.2}, {"step": "CHC* + CH* → CHCHC*", "times": "3/2", "rev-vdW-DF2": [-0.67, 0.72, 5.4, 6.8, 7.8], "r²SCAN+rVV10": [-0.4, 0.99, 2.6, 4.5, 5.8], "optB88-vdW": [-0.59, 4.7, 6.2, 7.3], "RPBE": [-0.88, 0.54, 7.3, 8.4, 9.1], "bonds_at_the_saddle": "C–C 2.30 Å", "log10_prefactor": 13.2}, {"step": "CHCHC* + C2* → CCHCHCC*", "times": "3/2", "rev-vdW-DF2": [0.11, 1.05, 1.6, 3.6, 5.0], "r²SCAN+rVV10": [0.17, 1.22, -0.2, 2.1, 3.7], "optB88-vdW": [0.18, 1.04, 1.7, 3.6, 5.0], "RPBE": [-0.28, 1.1, 1.1, 3.2, 4.6], "bonds_at_the_saddle": "C–C 1.93 Å", "log10_prefactor": 12.8}, {"step": "CCHCHCC* + H* → CCHCHCHC*", "times": "3/2", "rev-vdW-DF2": [-0.43, 0.77, 4.5, 5.9, 6.9], "r²SCAN+rVV10": [-0.37, 0.84, 3.8, 5.3, 6.4], "optB88-vdW": [-0.42, 0.85, 3.7, 5.2, 6.3], "RPBE": [-0.5, 0.87, 3.4, 5.0, 6.2], "bonds_at_the_saddle": "C–H 1.49 Å", "log10_prefactor": 12.7}, {"step": "CCHCHCHC* → cyclo[CCCHCHCH]*", "times": "3/2", "rev-vdW-DF2": [-0.82, 0.39, 9.0, 9.7, 10.2], "r²SCAN+rVV10": [-0.81, 0.4, 8.9, 9.7, 10.2], "optB88-vdW": [-0.7, 0.43, 8.6, 9.4, 9.9], "RPBE": [-0.66, 0.41, 8.8, 9.5, 10.1], "bonds_at_the_saddle": "C–C 2.28 Å", "log10_prefactor": 13.1}, {"step": "cyclo[CCCHCHCH]* + CH* → cyclo[C(CH)CCHCHCH]*", "times": "3/2", "rev-vdW-DF2": [-0.12, 1.01, 2.2, 4.0, 5.4], "r²SCAN+rVV10": [-0.04, 1.17, 0.4, 2.6, 4.1], "optB88-vdW": [-0.04, 1.06, 1.6, 3.6, 5.0], "RPBE": [-0.31, 0.98, 2.5, 4.3, 5.6], "bonds_at_the_saddle": "C–C 2.22 Å", "log10_prefactor": 12.9}, {"step": "cyclo[C(CH)CCHCHCH]* + H* → cyclo[C(CH2)CCHCHCH]*", "times": "3/2", "rev-vdW-DF2": [-0.09, 0.99, 2.3, 4.2, 5.5], "r²SCAN+rVV10": [-0.04, 1.06, 1.5, 3.5, 4.9], "optB88-vdW": [-0.04, 1.02, 2.0, 3.9, 5.3], "RPBE": [-0.12, 0.91, 3.1, 4.8, 6.1], "bonds_at_the_saddle": "C–H 1.67 Å", "log10_prefactor": 12.9}, {"step": "cyclo[C(CH2)CCHCHCH]* + H* → cyclo[C(CH2)CHCHCHCH]*", "times": "3/2", "rev-vdW-DF2": [-0.09, 1.44, -1.4, 1.2, 3.1], "r²SCAN+rVV10": [-0.01, 1.52, -2.3, 0.5, 2.5], "optB88-vdW": [-0.07, 1.49, -2.1, 0.7, 2.6], "RPBE": [-0.25, 1.38, -0.9, 1.7, 3.5], "bonds_at_the_saddle": "C–H 1.71 Å", "log10_prefactor": 13.8}, {"step": "cyclo[C(CH2)CHCHCHCH]* → cyclo[C(CH2)CHCHCHCH](g)", "times": "3/2", "values": "as above"}, {"step": "2 H* → H2*", "times": "9", "values": "as above"}, {"step": "H2* → H2(g)", "times": "9", "values": "as above"}, {"step": "Al* → Al(s)", "times": "6", "reaction_energy_eV": {"rev-vdW-DF2": -0.05, "r²SCAN+rVV10": -0.04, "optB88-vdW": 0.02, "RPBE": -0.1}}]}]}, "competing_reactions": {"fastest_steps_of_each_reactant_and_ligand": {"Sc(MeCp)3*": [{"step": "Sc(MeCp)3* → Sc(MeCp)2* + (MeCp)*", "values": "as above"}, {"step": "Sc(MeCp)3* → Sc(MeCp)3(g)", "rev-vdW-DF2": [1.63, 1.63, 2.3, 5.2, 7.2], "r²SCAN+rVV10": [1.64, 1.64, 2.2, 5.1, 7.1], "optB88-vdW": [1.71, 1.71, 1.5, 4.5, 6.7], "RPBE": [0.14, 0.14, 13.0, 13.1, 13.1], "log10_prefactor": 19.5}, {"step": "Sc(MeCp)3* → Sc(cyclo[C(CH2)CHCHCHCH])(MeCp)2* + H*", "rev-vdW-DF2": [-0.34, 1.21, 2.1, 4.1, 5.5], "r²SCAN+rVV10": [-0.32, 1.26, 1.5, 3.6, 5.0], "optB88-vdW": [-0.29, 1.23, 1.9, 3.9, 5.3], "RPBE": [0.68, 1.27, 1.4, 3.5, 5.0], "bonds_at_the_saddle": "C–H 1.68 Å", "log10_prefactor": 14.7}], "Al(CH3)2Cl*": [{"step": "Al(CH3)2Cl* → Al(CH3)2* + Cl*", "note": "Its lowest proposed path had no saddle. Any further barrier is the height of a pose on that path over the lowest one.", "rev-vdW-DF2": [-0.16, 0.09, 11.3, 11.4, 11.5], "r²SCAN+rVV10": [-0.2, 0.1, 11.2, 11.3, 11.4], "optB88-vdW": [-0.12, 0.13, 10.8, 11.0, 11.2], "RPBE": [-0.07, 0.23, 9.8, 10.2, 10.5], "log10_prefactor": 12.2}, {"step": "Al(CH3)2Cl* → Al(CH3)Cl* + CH3*", "values": "as above"}, {"step": "Al(CH3)2Cl* → Al(CH3)2Cl(g)", "rev-vdW-DF2": [1.43, 1.43, 2.8, 5.3, 7.0], "r²SCAN+rVV10": [1.5, 1.5, 2.1, 4.7, 6.5], "optB88-vdW": [1.48, 1.48, 2.3, 4.9, 6.6], "RPBE": [0.59, 0.59, 11.8, 12.7, 13.1], "log10_prefactor": 17.9}], "H2*": [{"step": "H2* → H2(g)", "values": "as above"}, {"step": "H2* → 2 H*", "note": "Its top is the highest of several saddles.", "rev-vdW-DF2": [-0.59, 0.46, 8.2, 8.9, 9.3], "r²SCAN+rVV10": [-0.71, 0.43, 8.6, 9.2, 9.6], "optB88-vdW": [-0.6, 0.5, 7.8, 8.5, 9.1], "RPBE": [-0.52, 0.52, 7.7, 8.4, 8.9], "bonds_at_the_saddle": "H–H 1.01 Å", "log10_prefactor": 12.9}], "(MeCp)*": [{"step": "(MeCp)* → cyclo[C(CH2)CHCHCHCH]* + H*", "values": "as above"}], "CH3*": [{"step": "CH3* → CH2* + H*", "values": "as above"}, {"step": "CH3* → CH3(g)", "rev-vdW-DF2": [2.17, 2.17, -5.7, -1.9, 0.8], "r²SCAN+rVV10": [2.07, 2.07, -4.6, -1.0, 1.6], "optB88-vdW": [2.15, 2.15, -5.4, -1.6, 1.0], "RPBE": [1.66, 1.66, -0.2, 2.7, 4.6], "log10_prefactor": 17.2}]}, "the_precursor_alone": {"about": "One dose and purge of the precursor on the clean face at 400 °C, in rev-vdW-DF2's simulation.", "gases_given_off_less_taken_up_per_nm2": {"H2(g)": 5.8, "Sc(MeCp)3(g)": -0.82, "cyclo[C(CH2)CHCHCHCH](g)": 0.33}, "left_on_each_nm2": {"C2*": 3.8, "C*": 1.7, "Sc(cyclo[C(CH2)CHCHCHCH])*": 0.57, "Al*": 0.16}, "one_of_its_routes": "Sc(MeCp)3(g) → Sc(cyclo[C(CH2)CHCHCHCH])* + 2 cyclo[C(CH2)CHCHCHCH](g) + 3/2 H2(g)", "steps": [{"step": "Sc(MeCp)3(g) → Sc(MeCp)3*", "values": "as above"}, {"step": "Sc(MeCp)3* → Sc(MeCp)2* + (MeCp)*", "values": "as above"}, {"step": "Sc(MeCp)2* → Sc(MeCp)* + (MeCp)*", "values": "as above"}, {"step": "Sc(MeCp)* → Sc(cyclo[C(CH2)CHCHCHCH])* + H*", "values": "as above"}, {"step": "(MeCp)* → cyclo[C(CH2)CHCHCHCH]* + H*", "times": "2", "values": "as above"}, {"step": "cyclo[C(CH2)CHCHCHCH]* → cyclo[C(CH2)CHCHCHCH](g)", "times": "2", "values": "as above"}, {"step": "2 H* → H2*", "times": "3/2", "values": "as above"}, {"step": "H2* → H2(g)", "times": "3/2", "values": "as above"}]}, "by_thermodynamics": {"about": "Each reactant's most favourable overall reaction by itself or with the film, whatever its rate, among the calculated solids and this network's gases, by rev-vdW-DF2's free energy at 300 °C.", "Sc(MeCp)3": {"reaction": "8 Al3Sc(s) + Sc(MeCp)3(g) → 6 Al4C3(s) + 9 ScH2(s) + 3/2 H2(g)", "electronic energy, and free energy at 200, 300 and 400 °C with each gas at 1 bar, in eV": {"rev-vdW-DF2": [-10.09, -10.74, -10.38, -10.03], "r²SCAN+rVV10": [-12.29, -12.94, -12.57, -12.22], "optB88-vdW": [-13.68, -14.34, -13.97, -13.62], "RPBE": [-1.08, -1.73, -1.36, -1.01]}, "agreement": "The functionals agree on the sign at 300 °C, where they differ by up to 12.61 eV, or 132% of its mean size."}, "Al(CH3)2Cl": {"reaction": "5/9 Al3Sc(s) + Al(CH3)2Cl(g) → 2/3 Al4C3(s) + 1/3 ScCl3(s) + 2/9 ScH2(s) + 25/9 H2(g)", "electronic energy, and free energy at 200, 300 and 400 °C with each gas at 1 bar, in eV": {"rev-vdW-DF2": [-0.65, -1.58, -1.67, -1.76], "r²SCAN+rVV10": [-0.77, -1.71, -1.79, -1.89], "optB88-vdW": [-0.96, -1.89, -1.98, -2.07], "RPBE": [0.68, -0.25, -0.34, -0.44]}, "agreement": "The functionals agree on the sign at 300 °C, where they differ by up to 1.64 eV, or 113% of its mean size."}, "H2": "none"}, "decomposition_in_the_gas": {"method": "Single points in Gaussian bases in our DFT code, on PBE0-D3(BJ) structures, for the single steps that a search with the learned potential OrbMol-v2 found likeliest. Saddles have transition-state theory's rates, and bonds that break without one a ceiling, from rejoining at every collision. The rates are for 10 Pa of the vapour in 100 Pa of N2, and are forward ones alone, so less is lost where the products rejoin. Surfaces, chains and routes of several steps aren't counted, and can be far faster. Against 5 measured rates of silanes' and aluminium alkyls' eliminations at high pressure, the rates were off by a mean factor of 18.1 in ωB97M-V, 19.8 in PBE0-D3(BJ) and 86.0 in r²SCAN-D4. As free-energy barriers, in ωB97M-V, 8 differences between them of over 0.2 eV (0.68 on average) were 29% off, and 100% had the right sign. So ωB97M-V missed our pass mark (tenfold, with differences under 50% off and 85% right in sign). No transition metal's rate was checked, nor the slowing at low pressure. These rates aren't in the simulation.", "Sc(MeCp)3": {"fastest_at_400_°C": "Sc(MeCp)3 → Sc(MeCp)2 + MeCp", "doubts": ["The total lacks Sc(MeCp)3 → ScH(MeCp)2 + cyclo[C(CH2)CHCHCHCH], which has no rate but may be faster."], "log10 of a ceiling on the calculated channels' forward rate per second at 200, 300 and 400 °C": {"ωB97M-V": [-8.9, -5.0, -1.7], "PBE0-D3(BJ)": [-5.7, -2.4, -0.1], "r²SCAN-D4": [-4.4, -1.4, 0.8], "ωB97M(2)": [-8.0, -4.4, -1.8], "CCSD(T)": [-7.2, -3.8, -1.3]}}, "Al(CH3)2Cl": {"fastest_at_400_°C": "Al(CH3)2Cl → Al(CH3)Cl + CH3", "doubts": ["Some of these results are doubtful; see the notes after them."], "log10 of a ceiling on the calculated channels' forward rate per second at 200, 300 and 400 °C": {"ωB97M-V": [-21.8, -14.8, -9.9], "PBE0-D3(BJ)": [-19.4, -12.7, -8.2], "r²SCAN-D4": [-18.0, -11.5, -7.2], "ωB97M(2)": [-21.3, -14.4, -9.6], "CCSD(T)": [-20.6, -13.8, -9.1]}, "notes_on_the_results": {"doubts": ["The splitting of Al2(CH3)4Cl2 isn't counted as decomposition. In ωB97M-V, 0.942% of the formula units in 10 Pa are single Al(CH3)2Cl at 100 °C, and 100% at 400 °C. The total lacks their reactions with each other, and the oligomers' own channels."]}}, "H2": {"fastest_at_400_°C": "H2 → 2 H", "log10 of a ceiling on the calculated channels' forward rate per second at 200, 300 and 400 °C": {"ωB97M-V": [-39.8, -31.6, -25.8], "PBE0-D3(BJ)": [-38.0, -30.1, -24.5], "r²SCAN-D4": [-39.4, -31.3, -25.6], "ωB97M(2)": [-39.8, -31.6, -25.8], "CCSD(T)": [-40.2, -31.9, -26.1]}}}}, "simulated_growth": {"about": "Simulated every 25 °C. Growth is the metal's atoms a nm² in the last cycle, and counts from 0.15. It's unlimited, as in chemical vapour deposition, if it's over 30 or if a dose of the precursor by itself still deposits over a quarter as much after 200 to 1,900 s of it, on the shared steps, which lack any traps or routes that this cycle's add. That deposit may then still be changing, by tenfold or more. What one reactant deposits otherwise is named at about that share, and etching is a net loss of the metal. Such rates assume an endless supply of gas. Self-limited growth needn't be saturated, since the cycle may clear the residues that stop a reactant by itself. A window is where growth is self-limited, the metal's share of the deposit is within 9 at.% of the film's, the precursor doesn't go on depositing with its residues, and no foreign solid is named. One is named only if it's favoured at the end of every dose (in unlimited growth, of the precursor's), among the elements and the incomplete set of compounds, nearly all binary, that were calculated. The face also has to hold over one atom a nm² of each of its foreign elements, even if only in whole ligands, so a solid may be favoured within a window too. Of several, the one that gains most for each of its atoms is named, though another may be more stable. All four functionals put every checked deposition from a halide, a carbonyl or RuO4 too far uphill, by about half of its enthalpy's mean size, so a lack of growth, or etching, may be false even where they agree.", "doubt": "Any metal from the precursor by itself grows at this compound face's rates, though it would soon cover the face, so such growth may be false. As the precursor lands, a ligand already lets go of much of its hold on the metal, so its binding includes that, and its first barriers aren't those of the whole molecule. Whether a search finds such a form is partly chance, and can make similar precursors' binding differ by over 2 eV. The precursor's carbon has no sink in the model's main runs, so any that stays shuts the face, and limits the growth by assumption. A lack of deposition by the precursor alone, or a window's upper end, is therefore no sign that it's stable. In the other limit, if its carbon can also become graphite with no barrier, which may be too easy, the precursor alone first goes on depositing at 375 °C in rev-vdW-DF2. Only bare C atoms and chains become graphite, so any other fragments can jam the face, and delay that by over 100 K. ScCl3 leaves as fast as its vapour pressure in the model allows at 325 °C in optB88-vdW. That rate is an upper bound, and the pressure can be several powers of ten off, so any etching, onset or end of growth there is unsure. Up to 400 °C the film is etched as ScCl3 in only some functionals (250 to 275 °C in RPBE), so that may be their error. At 250 °C that gas's vapour pressure is about 1e-7 Pa in rev-vdW-DF2, 1e-9 Pa in r²SCAN+rVV10, 1e-9 Pa in optB88-vdW and 1e5 Pa in RPBE.", "rev-vdW-DF2": {"outcomes": {"50 °C": "no growth of Al3Sc, with solid ScCl3 favoured", "75 °C": "no growth of Al3Sc, with solid C favoured", "100 to 125 °C": "no growth of Al3Sc, with solid Al4C3 favoured", "150 to 275 °C": "no growth of Al3Sc, with solid C favoured", "300 to 375 °C": "no growth of Al3Sc, with solid C favoured; the co-reactant by itself, from the clean face, goes on depositing its own metal", "400 to 500 °C": "the cycles deposit an excess of the co-reactant's metal, with solid C favoured; the co-reactant by itself, from the clean face, goes on depositing its own metal", "525 to 550 °C": "the cycles deposit an excess of the co-reactant's metal, off the film's composition, with solid C favoured; the co-reactant by itself, from the clean face, goes on depositing its own metal", "575 to 650 °C": "the cycles deposit an excess of the co-reactant's metal, off the film's composition, with solid C favoured"}, "°C": [100, 150, 200, 250, 300, 350, 400], "Sc in a cycle": [0, 0, 0, -0.018, 0, 0, 0], "Al in a cycle": [0, 0.11, 0, -0.054, 0.013, 0, 2.5], "Sc from the precursor alone, with no sink for its carbon": [0, 0, 0, 0, 0, 0.012, 0.015], "Sc from the precursor alone, if its residues can form solids, and its carbon graphite, with no barrier": [0, 0, 0, 0, 0, 0.064, 0.83], "atoms from Al(CH3)2Cl alone, in one dose after a long exposure of the clean face": [0, 0, 0, 0, 0.62, 7.8, 30], "still_changing_in_the_last_cycle": "125 to 175, 225 and 300 to 325 °C", "C left in broken ligands by its first dose": [1.8, 11, 13, 16, 17, 16, 13], "at_375_°C_where_the_cycles_give_no_growth": {"left_on_each_nm2": {"Al*": 13, "cyclo[CCCHCHCH]*": 2.4, "C2*": 1.9, "C*": 0.29}}}, "r²SCAN+rVV10": {"outcomes": {"50 °C": "no growth of Al3Sc, with solid ScCl3 favoured", "75 to 150 °C": "no growth of Al3Sc, with solid Al4C3 favoured", "175 to 250 °C": "no growth of Al3Sc, with solid C favoured", "275 °C": "no growth of Al3Sc, with solid C favoured; the co-reactant by itself, from the clean face, goes on depositing its own metal", "300 to 550 °C": "the cycles deposit an excess of the co-reactant's metal, with solid C favoured; the co-reactant by itself, from the clean face, goes on depositing its own metal", "575 to 650 °C": "the cycles deposit an excess of the co-reactant's metal, off the film's composition, with solid C favoured; the co-reactant by itself, from the clean face, goes on depositing its own metal"}, "°C": [100, 150, 200, 250, 300, 350, 400], "Sc in a cycle": [0, 0, 0, 0, 0, 0, 0], "Al in a cycle": [0, 0, 0.29, 0.1, 1.3, 18, 160], "Sc from the precursor alone, with no sink for its carbon": [0, 0, 0, 0, 0, 0, 0], "Sc from the precursor alone, if its residues can form solids, and its carbon graphite, with no barrier": [0, 0, 0, 0, 0, 0, 0], "atoms from Al(CH3)2Cl alone, in one dose after a long exposure of the clean face": [0, 0, 0, 0.13, 5.8, 84, 66], "still_changing_in_the_last_cycle": "200 to 225 °C", "C left in broken ligands by its first dose": [1.2, 5.5, 12, 15, 17, 16, 13], "at_275_°C_where_the_cycles_give_no_growth": {"left_on_each_nm2": {"Al*": 14, "cyclo[CCCHCHCH]*": 2.3, "Al(CH3)*": 2.2}, "most_limiting_step": "The face is still slowly filling with C, of which the doses remove less than they bring."}}, "optB88-vdW": {"outcomes": {"50 to 75 °C": "no growth of Al3Sc, with solid ScCl3 favoured", "100 °C": "no growth of Al3Sc, with solid Al4C3 favoured", "125 to 225 °C": "no growth of Al3Sc, with solid C favoured", "250 to 275 °C": "no growth of Al3Sc, with solid Sc4C3 favoured", "300 °C": "no growth of Al3Sc, with solid Sc4C3 favoured; the co-reactant by itself, from the clean face, goes on depositing its own metal", "325 to 375 °C": "no growth of Al3Sc, with solid C favoured; the co-reactant by itself, from the clean face, goes on depositing its own metal", "400 °C": "the cycles deposit an excess of the co-reactant's metal, with solid C favoured; the co-reactant by itself, from the clean face, goes on depositing its own metal", "425 to 550 °C": "the cycles deposit an excess of the co-reactant's metal, with solid C favoured; the co-reactant by itself, from the clean face, goes on depositing its own metal; the precursor by itself deposits more if its residues can form Sc2C3", "575 to 600 °C": "the cycles deposit an excess of the co-reactant's metal, off the film's composition, with solid C favoured; the precursor by itself deposits more if its residues can form Sc2C3", "625 to 650 °C": "the cycles deposit an excess of the co-reactant's metal, off the film's composition, with solid Al4C3 favoured; the precursor by itself deposits more if its residues can form Sc2C3"}, "°C": [100, 150, 200, 250, 300, 350, 400], "Sc in a cycle": [0, 0, 0, 0, -0.032, -0.011, 0], "Al in a cycle": [0, 0, -0.0099, -0.006, -0.094, -0.033, 18], "Sc from the precursor alone, with no sink for its carbon": [0, 0, 0, 0, 0, 0.014, 0.023], "the same if its residues can form solids": [0, 0, 0, 0, 0, 0.026, 0.12], "Sc from the precursor alone, if its residues can form solids, and its carbon graphite, with no barrier": [0, 0, 0, 0, 0, 0.046, 0.63], "atoms from Al(CH3)2Cl alone, in one dose after a long exposure of the clean face": [0, 0, 0, -0.0052, 0.66, 6.6, 23], "still_changing_in_the_last_cycle": "200 and 250 to 275 °C", "C left in broken ligands by its first dose": [1.7, 9.8, 13, 14, 15, 15, 12], "at_375_°C_where_the_cycles_give_no_growth": {"left_on_each_nm2": {"Al*": 9.8, "C2*": 5.7, "C*": 0.55, "cyclo[CCCHCHCH]*": 0.28}}}, "RPBE": {"outcomes": {"50 to 75 °C": "no growth of Al3Sc, with solid ScCl3 favoured", "100 to 225 °C": "no growth of Al3Sc, with solid C favoured", "250 °C": "etching, with solid C favoured", "275 °C": "etching, with solid C favoured; the co-reactant by itself, from the clean face, goes on depositing its own metal", "300 to 325 °C": "no growth of Al3Sc, with solid C favoured; the co-reactant by itself, from the clean face, goes on depositing its own metal", "350 to 425 °C": "the cycles deposit an excess of the co-reactant's metal, with solid C favoured; the co-reactant by itself, from the clean face, goes on depositing its own metal", "450 to 475 °C": "the cycles deposit an excess of the co-reactant's metal", "500 to 650 °C": "etching; a dose converts or removes nearly all of the main solid within reach, so the amounts may depend on that assumed depth"}, "°C": [100, 150, 200, 250, 300, 350, 400], "Sc in a cycle": [-0.021, -0.029, -0.1, -0.4, -0.032, 0, 0], "Al in a cycle": [-0.065, -0.092, -0.31, -1.2, -0.096, 1.9, 52], "Sc from the precursor alone, with no sink for its carbon": [0, 0, 0, 0, 0, 0, 0], "Sc from the precursor alone, if its residues can form solids, and its carbon graphite, with no barrier": [0, 0, 0, 0, 0, 0, 0], "atoms from Al(CH3)2Cl alone, in one dose after a long exposure of the clean face": [-0.014, 0, 0, 0.12, 3.7, 5.9, 1.5], "still_changing_in_the_last_cycle": "75 to 100 and 150 to 225 °C", "where_the_film_loses_almost_only_Al,_which_can't_last": "50 °C", "C left in broken ligands by its first dose": [0, 0, 0, 0, 0, 0, 0], "at_325_°C_where_the_cycles_give_no_growth": {"left_on_each_nm2": {"Al*": 14, "cyclo[CCCHCHCH]*": 3.0, "C*": 0.12, "C2*": 0.12}}}, "rev-vdW-DF2, if every adsorbate crowds every other": {"50 to 75 °C": "no growth of Al3Sc, with solid ScCl3 favoured", "100 °C": "no growth of Al3Sc, with solid Al4C3 favoured", "125 to 150 °C": "no growth of Al3Sc, with solid Sc2C3 favoured", "175 °C": "no growth of Al3Sc, with solid Sc4C3 favoured", "200 to 225 °C": "no growth of Al3Sc, with solid C favoured", "250 °C": "no growth of Al3Sc, with solid Sc2C3 favoured", "275 °C": "no growth of Al3Sc, with solid Sc4C3 favoured", "300 to 325 °C": "no growth of Al3Sc, with solid Sc2C3 favoured", "350 to 375 °C": "no growth of Al3Sc, with solid C favoured", "400 °C": "no growth of Al3Sc, with solid C favoured; the precursor by itself deposits more if its residues can form Sc2C3", "425 to 475 °C": "etching, with solid C favoured; the precursor by itself deposits more if its residues can form Sc2C3", "500 to 650 °C": "etching, with solid C favoured; a dose converts or removes nearly all of the main solid within reach, so the amounts may depend on that assumed depth; the precursor by itself deposits more if its residues can form Sc2C3"}, "rev-vdW-DF2, if a metal atom can join or leave the film with one halogen, as at a kink": {"50 °C": "no growth of Al3Sc, with solid ScCl3 favoured", "75 °C": "no growth of Al3Sc, with solid C favoured", "100 to 125 °C": "no growth of Al3Sc, with solid Al4C3 favoured", "150 to 275 °C": "no growth of Al3Sc, with solid C favoured", "300 to 375 °C": "no growth of Al3Sc, with solid C favoured; the co-reactant by itself, from the clean face, goes on depositing its own metal", "400 to 500 °C": "the cycles deposit an excess of the co-reactant's metal, with solid C favoured; the co-reactant by itself, from the clean face, goes on depositing its own metal", "525 to 550 °C": "the cycles deposit an excess of the co-reactant's metal, off the film's composition, with solid C favoured; the co-reactant by itself, from the clean face, goes on depositing its own metal", "575 to 650 °C": "the cycles deposit an excess of the co-reactant's metal, off the film's composition, with solid C favoured"}}, "one_simulated_cycle": {"about": "Cycle 91 of rev-vdW-DF2's simulation at 400 °C, on each nm². Only the largest amounts are given.", "doses": [{"dose": "Sc(MeCp)3", "gases_given_off_less_taken_up": {"H2(g)": 0.31}, "left_after_its_purge": {"Al*": 14, "C2*": 2.5, "cyclo[CCCHCHCH]*": 1.6, "CCHCHCC*": 0.74, "C*": 0.3}, "change_in_solids": {}}, {"dose": "Al(CH3)2Cl", "gases_given_off_less_taken_up": {"Al(CH3)2Cl(g)": -5500, "Al(CH3)Cl2(g)": 2700, "Al(CH3)3(g)": 2700, "CH3(g)": 49, "AlCl(g)": 19, "AlH(CH3)2(g)": 6.6, "[Al(CH3)2Cl]2(g)": -1.1}, "left_after_its_purge": {"Al*": 14, "C2*": 3.1, "Al(CH3)*": 3.1, "CCHCHCC*": 2.4, "C*": 0.2}, "change_in_solids": {}}, {"dose": "H2", "gases_given_off_less_taken_up": {"H2(g)": -0.65, "Al(CH3)3(g)": 0.64, "C2H2(g)": 0.48, "cyclo[C(CH2)CHCHCHCH](g)": 0.16, "C2H4(g)": 0.11, "AlH(CH3)2(g)": 0.018}, "left_after_its_purge": {"Al*": 14, "C2*": 2.2, "cyclo[CCCHCHCH]*": 2.0, "CCHCHCC*": 0.49, "C*": 0.3}, "change_in_solids": {"Al(s)": 2.4}}]}, "simulated_window_up_to_400_°C": {"rev-vdW-DF2": "none", "r²SCAN+rVV10": "none", "optB88-vdW": "none", "RPBE": "none", "agreement": "No functional has one.", "rev-vdW-DF2, if every adsorbate crowds every other": "none", "rev-vdW-DF2, if a metal atom can join or leave the film with one halogen, as at a kink": "none"}}